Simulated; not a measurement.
{"formula": "CsAg3SeS", "space_group": "P3m1", "property": "electric field gradients and quadrupole couplings", "method": {"name": "r²SCAN+rVV10", "program": "dft", "known_error": "In our tests on 74 crystals, 83 quadrupole couplings of various elements lay typically 10% from the measured ones, and within 25% four times in five, though small ones can be far off."}, "notes": ["The gradients are for atoms at rest. Vzz is the tensor's principal value of largest size. A coupling is the size of eQVzz/h, for the isotope's tabulated quadrupole moment Q (Stone, IAEA, INDC(NDS)-0833, 2021).", "The remaining notes are on the crystal's structure and ground state.", "r²SCAN+rVV10 puts Cu's and Ag's filled d levels too high, so such a compound's gap is typically 0.6 to 1.1 eV too narrow, and can close."], "values": {"sites": {"Cs": {"Vzz_1e21_V_per_m2": 6.79, "asymmetry": 0.0, "isotope": "133Cs", "quadrupole_coupling_size_MHz": 0.563, "highest_NQR_line_MHz": 0.121}, "Ag": {"Vzz_1e21_V_per_m2": -19.1, "asymmetry": 0.08}, "Se": {"Vzz_1e21_V_per_m2": 12.9, "asymmetry": 0.0}, "S": {"Vzz_1e21_V_per_m2": 4.12, "asymmetry": 0.0, "Vzz_axis": "along c", "isotope": "33S", "quadrupole_coupling_size_MHz": 6.91, "highest_NQR_line_MHz": 3.46}}}, "structure": {"cell": {"a": 5.92, "c": 5.961}, "sites": [["Cs", "1a", 0, 0, 0], ["Ag", "3d", 0.5006, 0.4994, 0.4809], ["Se", "1b", "1/3", "2/3", 0.7836], ["S", "1c", "2/3", "1/3", 0.1998]], "relaxed_in": "r²SCAN+rVV10", "starting_structure": "a calculated one from the Open Quantum Materials Database"}, "ground_state": {"method": "r²SCAN+rVV10", "program": "dft", "energy_above_hull_meV_per_atom": 40, "magnetic_order": "none"}, "notes_on_the_results": {"notes": ["By Löwdin's projections, S's p orbital along the axis of Vzz holds 1.55 electrons, and the two across it 1.62 each on average. These counts move charge from anions to cations, so they compare only between sites with like neighbours, and to about 0.03 electron. In our tests an imbalance of under 0.2 electron followed the gradient poorly."]}, "run_times": {"this_property": ["r²SCAN+rVV10 single point with electric field gradients (6 atoms, 336 k-points): 26 s on 4 vCPUs (Intel Xeon).", "r²SCAN+rVV10 single point (6 atoms, 336 k-points): 29 s on 4 vCPUs (Intel Xeon).", "Together these used 3.7 vCPU-minutes."]}}